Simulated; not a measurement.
{"formula": "BaZnSi3O8", "space_group": "P-1", "property": "lattice thermal conductivity", "of": {"temperature_K": 600}, "method": {"name": "the phonons' Boltzmann equation with three-phonon, four-phonon and isotope scattering, and wave-like tunnelling between branches, on forces from r²SCAN", "program": "The DFT code, phono3py 4.13 and FourPhonon 1.3, with our own scripts for the force constants", "known_error": "In our tests near 300 K, some in PBEsol, crystals that were too anharmonic for this method or had imaginary modes came out at 0.3 to 4 times the measured value."}, "notes": ["The crystal is taken as perfectly ordered, and any mixing of its elements on one kind of site, as in a solid solution, would usually lower the conductivity, and greatly if their masses differ widely.", "An element's sites are numbered in the order in which the structure lists them.", "Wavevectors q are in the reciprocal axes of the conventional cell.", "The remaining notes are on the crystal's structure and ground state.", "The gap in r²SCAN is typically 20 to 30% too narrow, by our tests."], "caution": "Some of these results are doubtful; see the notes after them.", "values": {"conductivity_W_per_m_K": null}, "structure": {"cell": {"a": 7.306, "b": 7.583, "c": 8.189, "alpha": 113.33, "beta": 103.96, "gamma": 102.53}, "sites": [["Ba", "2i", 0.1301, 0.2878, 0.2592], ["Zn", "2i", 0.2136, 0.8201, 0.2044], ["Si", "2i", 0.2491, 0.1846, 0.8364], ["Si", "2i", 0.3314, 0.5842, 0.8291], ["Si", "2i", 0.366, 0.8063, 0.5907], ["O", "2i", 0.0424, 0.1288, 0.8703], ["O", "2i", 0.1993, 0.6743, 0.9442], ["O", "2i", 0.2553, 0.6948, 0.3632], ["O", "2i", 0.2701, 0.3357, 0.7408], ["O", "2i", 0.2688, 0.9724, 0.6996], ["O", "2i", 0.29, 0.6122, 0.6365], ["O", "2i", 0.3942, 0.1037, 0.3266], ["O", "2i", 0.4261, 0.3061, 0.0499]], "relaxed_in": "r²SCAN", "starting_structure": "a guess, made by putting other elements into another crystal's structure, and relaxing or resizing it with learned potentials"}, "ground_state": {"method": "r²SCAN", "program": "dft", "energy_above_hull_meV_per_atom": 0, "magnetic_order": "none"}, "notes_on_the_results": {"notes": ["The conductivity isn't settled, since at 600 K the calculated widths of its phonons are on average 8.5% of their frequencies, and we trust this perturbation theory only up to 8%. Without four-phonon scattering, whose calculated rates are unsure once they are so high, the mean width would be 4.8%. The fitted force constants give no imaginary phonon.", "The solution itself came to 1.15 W/(m K), as a mean over directions. That and the figures below may be far off, and count as no values. In our tests, crystals that were too anharmonic mostly came out at 0.4 to 0.9 times their measured conductivities, but CuI at 4 times. The force constants were fitted to the forces in 142 randomly displaced supercells, with Born charges found by perturbation theory with r²SCAN.", "By direction, the solution came to 0.97 W/(m K) along a, 1.57 along b and 1.03 along c, and its principal values are 0.88, 1.01 and 1.58. The lowest lies 36° from c.", "The heat capacity is 2.47 MJ/(m³ K). In displacements as large as classical thermal motion's, the cubic forces are 20% of the harmonic ones. The strongest bonds set that figure, which says little of a loosely held atom. Over all the modes, most of which carry little heat, the phonons' widths are on average 8.5% of their frequencies, and would be 4.8% without four-phonon scattering. Four-phonon collisions make 39% of the scattering of those that carry the heat.", "Half of the heat is carried by phonons below 49 cm⁻¹, and nine tenths below 445, in a spectrum that reaches 1171 and whose widest gap runs from 797 to 931. Half is carried by free paths of over 2.8 nm, in modes that hold 0.71% of the heat capacity. Half is carried by phonons that are faster than 2.3 km/s, and half by those that live longer than 1.4 ps. These medians follow whichever modes still carry the heat, so more scattering can raise them.", "By frequency, in steps of 100 cm⁻¹ from zero, the shares of the heat are 67, 13, 4, 4, 4, 2 and 2%, with 4% above 700. By branch, counted from the lowest at each wavevector, the first 6 carry 22, 26, 8, 4, 2 and 2%, and the other 72 together 37%.", "These are the 8 modes with the largest shares of the heat on this mesh of 245 wavevectors, each with its number of equivalent wavevectors, its frequency, speed and lifetime, and their joint share: branch 2 at q = (1/7, 0, 0), ×2, 23 cm⁻¹, 3.8 km/s, 11 ps, 4.8%; branch 1 at q = (0, 1/7, −1/5), ×2, 22 cm⁻¹, 2.6 km/s, 17 ps, 4.4%; branch 2 at q = (0, 1/7, 0), ×2, 23 cm⁻¹, 3.1 km/s, 15 ps, 4.3%; branch 2 at q = (1/7, 1/7, −1/5), ×2, 36 cm⁻¹, 3.9 km/s, 5.3 ps, 2.5%; branch 2 at q = (1/7, −1/7, 0), ×2, 30 cm⁻¹, 3.7 km/s, 5.8 ps, 2.5%; branch 1 at q = (1/7, −1/7, 0), ×2, 22 cm⁻¹, 2.9 km/s, 8.8 ps, 2.3%; branch 2 at q = (1/7, 0, −1/5), ×2, 32 cm⁻¹, 3.2 km/s, 5.5 ps, 2.0%; branch 1 at q = (1/7, 0, −1/5), ×2, 24 cm⁻¹, 2.5 km/s, 8.4 ps, 1.9%. The modes nearest Γ also stand for the longer waves that the mesh misses, so their shares, and those of the lowest frequencies, depend on the mesh. The four-phonon rates are sampled at random, so the lifetime and share of a mode that is scattered mostly that way can be far off.", "It would be 34% higher without four-phonon scattering, the same with one isotope of each element, and the same by relaxation times, which treat every collision as resisting the flow. Tunnelling between modes gives 58% of it, or 0.67 W/(m K), which is left out of the shares of the heat above. Our own correction for the longest sound waves, which phono3py's mesh samples poorly, gives 7% of the conductivity. In grains of 100 nm, whose walls scatter every phonon, it is 1.10 W/(m K), or 96% as much. That includes 0.67 W/(m K) of tunnelling, which was calculated again with the walls' scattering added to the modes' widths. Of the heat in those grains, tunnelling aside, half is carried below 60 cm⁻¹ and nine tenths below 474, and the lowest three branches carry 50%. With tunnelling, the conductivity within such a grain is 0.93 W/(m K) along a, 1.50 along b and 0.99 along c. Tunnelling isn't calculated again for the mean values without four-phonon scattering and with one isotope of each element, but is held at 0.67 W/(m K).", "By the fitted force constants, the lowest optical mode at Γ is 50 cm⁻¹, with 57% of its kinetic energy on Ba and 28% on O; and the lowest mode of the waves that double the cell, at q = (1/2, 0, 1/2), is 37 cm⁻¹, with 53% of its kinetic energy on Ba, 33% on O (13% on O5) and 12% on Si. Under 40 cm⁻¹ the fit can be off by tens of cm⁻¹, and can hide a weak instability. A mode can be low because its atoms are heavy, so these shares needn't show which atom is held most loosely.", "At 600 K its phonons are strongly damped. Heat then also shifts their frequencies, which is left out, and can change the value by a third or more.", "A separate calculation of its harmonic spectrum, by frozen waves, found no imaginary mode at its own wavevectors."]}, "run_times": {"this_property": ["Drawing of randomly displaced supercells: 4 s on 4 vCPUs (AMD EPYC).", "r²SCAN single point, 144 runs: from 4 s (78 atoms, 4 k-points) to 52 s (130 atoms, 2×2×2 k-mesh) on 16 vCPUs, summing to 30 min.", "r²SCAN single point, 2 runs (78 atoms, 2 k-points): 19 s each on 4 vCPUs (Intel Xeon).", "r²SCAN DFPT permittivity and Born charges with their ground state (26 atoms, 36 k-points, further k-points of its own for the field's response): 14 s on 16 vCPUs (AMD EPYC).", "phono3py and FourPhonon, phonon Boltzmann transport with three-phonon scattering and randomly sampled four-phonon processes, after a fit of force constants to given forces (26 atoms, 245 three-phonon q-points): 22 min on 16 vCPUs (AMD EPYC).", "Together these used 14 vCPU-hours."]}}